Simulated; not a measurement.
{"material": "AlN with Sc on 41.7% of the cation sites, as a (0001) film at -2% biaxial strain", "series": ["AlN with n Sc on cation sites, in a cell of 48 formula units, as a film at -2% strain: the number n changes", "AlN with 20 Sc on cation sites, in a cell of 48 formula units, as a film: the strain changes"], "method": "Plane-wave PAW DFT in our DFT code, with static nuclei, in a neutral periodic cell of 48 formula units, Al28Sc20N48. Structures were searched with the learned potential PET-MAD, which also proposed the steps, and relaxed on r²SCAN+rVV10's forces at the k-point (¼, ¼, ¼). Values in r²SCAN, PBEsol and LDA are each relaxed again in that functional, on its own lattice, and HSE06's are single points on the r²SCAN+rVV10 structures. Energies, gaps and charges are taken on four k-points that include Γ, after a search for lower electronic states, which also tries spin in the main method, and in the others if the gap is narrow. A gap is between the last filled and the first empty level there, a defect's included. The smooth cutoff is centred at 570 eV, or 510 eV in HSE06. The film is a bulk cell with no surfaces, whose plane is held at this strain from the same composition's stress-free wurtzite phase (positive is tensile). Its height is free. The cations are in one fixed quasi-random arrangement. Coordinations are Hoppe's effective ones, with their weighted bond lengths. The dopants' and vacancies' sites aren't searched again in the reversed state, so it can differ in energy. Uniform reversal is a climbing elastic band on which the columns of atoms along c are held in step. The atoms are otherwise free. A barrier is its top over the starting state. That top wasn't tested for a second unstable direction, so a lower way may lie beside it. The polarisation is half the charge that a reversal moves along c, by Berry phases. Those phases, and the images' and the reversed state's energies, are at (¼, ¼, ¼). The steepest slope is the field along c at which the band's own path would run downhill throughout. Nothing is relaxed in a field, so it only estimates the intrinsic coercive field. Real films switch by nuclei and moving walls, at lower fields. The free path holds no atoms, and its barrier depends on the cell's size. It was searched with PET-MAD, on which its way between the saddles rests. The other methods have only the saddle that is highest in the main one.", "known_errors": ["The checks against measurements give mean differences, for r²SCAN+rVV10 unless another method is named. Our marks were set beforehand. A value's is in brackets, and changes between compositions or stresses have to be within 50% of their size, with 80% going the right way.", "The polarisation, against the remanent one of AlScN, AlBN, AlYN, AlGdN, GaScN and ZnMgO films: 7% off on 15 values (mark 10%); the changes are 37% off; 6 of 6 go the right way. This met our marks.", "The steepest slope of a uniform reversal's energy against its polarisation, in stress-free cells, against alloy films' coercive fields: 4.0 times as large on 9 values (mark 50%). This missed our marks. In clamped AlScN it's 6 times. Films switch by nuclei and moving walls.", "That slope's relative changes, against those of coercive fields: the changes are 39% off; 12 of 14 go the right way. This met our marks.", "Barriers have no measured values. Other dopants weren't checked, nor the effects of vacancies.", "VASP's r²SCAN+rVV10 differs by 1% on 6 barriers (of 228 meV per formula unit on average).", "In undoped crystals, on 24 barriers (of 409 meV per formula unit on average), the differences from the RPA are 3% for r²SCAN+rVV10, 4% for r²SCAN, 8% for PBEsol, 4% for LDA and 2% for HSE06.", "The free path is searched twice, the second time harder, and the lower sound one is kept. ", "Our DFT code warns that the Berry phases' mesh is coarse, but 2×2×4 k-points changed 7 polarisations by 0.2% at most.", "Another quasi-random arrangement of the dopants changed 12 uniform barriers by 4% on average, and 19 meV per formula unit at most."], "starting_state": {"r²SCAN+rVV10": {"a_A": 3.242, "c_A": 5.123, "c_over_a": 1.58, "mean_u": 0.3875, "least_and_most_buckling_of_a_column_A": [0.4, 0.69], "volume_per_cation_site_A3": 23.31, "by_element": {"Al": {"coordination": 4.0, "bond_A": 1.901, "bader_charge_e": 2.49}, "Sc": {"coordination": 4.0, "bond_A": 2.061, "bader_charge_e": 1.87}, "N": {"coordination": 3.8, "bond_A": 1.95, "bader_charge_e": -2.23}}, "mean_stress_in_the_plane_GPa": -5.2}, "gap_eV": {"r²SCAN+rVV10": 3.79, "HSE06": 4.72}}, "uniform_reversal": {"by the layered hexagonal structure": {"motion": "Each buckled layer flattens, and buckles the other way.", "barrier_meV_per_formula_unit": {"r²SCAN+rVV10": 311.7, "r²SCAN": 331.0, "PBEsol": 254.7, "LDA": 231.1, "HSE06": 309.5}, "polarisation_uC_per_cm2": {"r²SCAN+rVV10": 117.1, "r²SCAN": 118.2, "PBEsol": 114.7, "LDA": 113.8}, "steepest_slope_as_a_field_there_and_back_MV_per_cm": {"r²SCAN+rVV10": [26.7, 26.9], "r²SCAN": [27.7, 27.9], "PBEsol": [22.9, 23.1], "LDA": [22.1, 22.3]}, "reversed_state's_energy_meV_per_formula_unit": {"r²SCAN+rVV10": -2.8, "r²SCAN": -2.6, "PBEsol": -2.4, "LDA": -2.7}, "r²SCAN+rVV10": {"anions'_mean_travel_against_the_cations_A": 1.15, "effective_charge_of_an_anion_over_that_travel_e": -2.96, "images": {"charge_switched_uC_per_cm2": [0.0, 7.0, 17.8, 33.9, 56.2, 84.9, 116.9, 149.3, 178.2, 200.5, 216.4, 227.2, 234.2], "energy_meV_per_formula_unit": [0.0, 12.7, 51.3, 113.5, 195.0, 276.2, 311.1, 275.3, 192.9, 111.1, 49.0, 10.1, -2.8], "largest_force_left_eV_per_A": 0.04}}, "top": {"r²SCAN+rVV10": {"a_A": 3.242, "c_A": 4.58, "c_over_a": 1.413, "mean_u": 0.4996, "least_and_most_buckling_of_a_column_A": [0.0, 0.01], "volume_per_cation_site_A3": 20.84, "by_element": {"Al": {"coordination": 3.3, "bond_A": 1.825, "bader_charge_e": 2.51}, "Sc": {"coordination": 4.1, "bond_A": 2.015, "bader_charge_e": 1.84}, "N": {"coordination": 3.4, "bond_A": 1.885, "bader_charge_e": -2.23}}, "mean_stress_in_the_plane_GPa": -36.4}, "gap_eV": {"r²SCAN+rVV10": 1.58, "HSE06": 2.31}}}}, "lowest_free_path_found": {"search": "PET-MAD relaxed 10 paths, towards 1 reversed state. The one that was kept, by its r²SCAN+rVV10 top, began as the route by the layered hexagonal structure, taken by single columns. It has 22 high summits in PET-MAD, of which r²SCAN+rVV10 refined 1.", "barrier_meV_per_formula_unit": {"r²SCAN+rVV10": 68.3, "r²SCAN": 67.1, "PBEsol": 62.1, "LDA": 61.7, "HSE06": 64.5}, "r²SCAN+rVV10": {"barrier_eV_per_cell": 3.28, "barrier_over_the_lowest_uniform_one": 0.22, "columns_at_the_top": {"under a fifth of the way": 17, "on their way": 1, "over four fifths of the way": 6}}, "top": {"r²SCAN+rVV10": {"a_A": 3.242, "c_A": 5.142, "c_over_a": 1.586, "mean_u": 0.4374, "least_and_most_buckling_of_a_column_A": [-0.54, 0.69], "volume_per_cation_site_A3": 23.4, "by_element": {"Al": {"coordination": 3.9, "bond_A": 1.89, "bader_charge_e": 2.49}, "Sc": {"coordination": 4.0, "bond_A": 2.06, "bader_charge_e": 1.87}, "N": {"coordination": 3.7, "bond_A": 1.942, "bader_charge_e": -2.23}}, "mean_stress_in_the_plane_GPa": -7.3}, "gap_eV": {"r²SCAN+rVV10": 3.23, "HSE06": 4.06}}}, "changes": {"from": "AlN with Sc on 41.7% of the cation sites, as a (0001) film at 0% biaxial strain", "the barrier to uniform reversal by the layered hexagonal structure, in meV per formula unit": {"r²SCAN+rVV10": 142.0, "r²SCAN": 143.1, "PBEsol": 132.7, "LDA": 130.5, "HSE06": 140.3, "methods_agree_on_the_sign": "yes"}, "the barrier on the lowest free path found, in meV per formula unit": {"r²SCAN+rVV10": 11.9, "r²SCAN": 11.8, "PBEsol": 10.3, "LDA": 12.2, "HSE06": 11.2, "methods_agree_on_the_sign": "yes"}, "the polarisation that reverses by the layered hexagonal structure, in μC/cm²": {"r²SCAN+rVV10": 14.7, "r²SCAN": 13.7, "PBEsol": 16.4, "LDA": 18.7, "methods_agree_on_the_sign": "yes"}}, "r²SCAN+rVV10_structure_at_the_top_by_the_layered_hexagonal_structure": {"cell_A": [[9.725, 0.0, 0.0], [0.0, 11.23, 0.0], [0.0, 0.0, 9.16]], "fractional_positions": {"Al": "0.0004 0.0111 0.9584; 0.1581 0.2432 0.9665; 0.9941 0.0039 0.4833; 0.1583 0.2474 0.4778; 0.9910 0.1692 0.7158; 0.1532 0.4136 0.7189; 0.0008 0.6751 0.2211; 0.1677 0.9244 0.2302; 0.9915 0.4999 0.4742; 0.9945 0.6665 0.7192; 0.1639 0.9238 0.7136; 0.3352 0.1653 0.2205; 0.4969 0.4098 0.2251; 0.5071 0.2477 0.4778; 0.5031 0.7445 0.9691; 0.5062 0.9189 0.2266; 0.5100 0.9165 0.7181; 0.8350 0.2519 0.9721; 0.6794 0.0011 0.4783; 0.8324 0.2513 0.4739; 0.6762 0.1627 0.7229; 0.8348 0.4151 0.7166; 0.6669 0.4997 0.9655; 0.8402 0.9130 0.2260; 0.6724 0.4983 0.4783; 0.8340 0.7506 0.4749; 0.6749 0.6683 0.7191; 0.8399 0.9162 0.7169", "Sc": "0.9999 0.1576 0.2261; 0.1585 0.4087 0.2248; 0.9933 0.4964 0.9666; 0.1617 0.7638 0.9702; 0.1540 0.7555 0.4728; 0.3394 0.9973 0.9715; 0.5040 0.2500 0.9716; 0.3397 0.0075 0.4722; 0.3284 0.1696 0.7231; 0.5088 0.4165 0.7189; 0.3291 0.4953 0.9707; 0.3305 0.6674 0.2224; 0.3295 0.4876 0.4734; 0.5082 0.7516 0.4759; 0.3303 0.6706 0.7224; 0.6765 0.9955 0.9674; 0.6667 0.1617 0.2275; 0.8277 0.4215 0.2269; 0.8306 0.7521 0.9674; 0.6677 0.6658 0.2228", "N": "0.9999 0.9864 0.2272; 0.1758 0.2355 0.2289; 0.9931 0.1661 0.4751; 0.1440 0.4087 0.4691; 0.9997 0.0063 0.7148; 0.1469 0.2537 0.7151; 0.9941 0.1702 0.9668; 0.1596 0.4000 0.9738; 0.9981 0.5180 0.2208; 0.1566 0.7629 0.2235; 0.9856 0.6594 0.4816; 0.1576 0.9319 0.4741; 0.9956 0.5008 0.7208; 0.1502 0.7614 0.7192; 0.0006 0.6668 0.9593; 0.1569 0.9361 0.9693; 0.3405 0.0010 0.2241; 0.4899 0.2505 0.2230; 0.3338 0.1857 0.4792; 0.5166 0.4089 0.4799; 0.3383 0.9878 0.7200; 0.5158 0.2399 0.7251; 0.3214 0.1719 0.9647; 0.5093 0.4222 0.9640; 0.3386 0.4899 0.2244; 0.4982 0.7615 0.2273; 0.3290 0.6647 0.4738; 0.5186 0.9265 0.4777; 0.3175 0.4902 0.7197; 0.5157 0.7526 0.7163; 0.3386 0.6728 0.9686; 0.5083 0.9012 0.9662; 0.6751 0.9845 0.2249; 0.8344 0.2515 0.2291; 0.6708 0.1643 0.4730; 0.8326 0.4141 0.4747; 0.6756 0.9997 0.7204; 0.8312 0.2521 0.7158; 0.6814 0.1683 0.9750; 0.8179 0.4097 0.9686; 0.6483 0.4936 0.2261; 0.8439 0.7553 0.2231; 0.6816 0.6591 0.4694; 0.8377 0.9142 0.4821; 0.6838 0.5086 0.7175; 0.8335 0.7529 0.7198; 0.6570 0.6580 0.9719; 0.8540 0.9222 0.9612"}}, "run_times": ["one route's r²SCAN+rVV10 relaxations and elastic bands in our DFT code, with starts and steps from PET-MAD (96 atoms): 581 s on 8 vCPUs (AMD EPYC).", "a search for paths with PET-MAD, and its r²SCAN+rVV10 saddles in our DFT code, 2 runs (96 atoms): 2,559 to 4,328 s each on 16 vCPUs (AMD EPYC).", "r²SCAN+rVV10 single points in our DFT code, with a search for lower electronic states and Bader charges (96 atoms): 223 s on 16 vCPUs (AMD EPYC).", "the phases, bands and saddle relaxed again in r²SCAN, in our DFT code, with steps from PET-MAD (96 atoms): 403 s on 8 vCPUs (AMD EPYC).", "r²SCAN single points in our DFT code, with a search for lower electronic states (96 atoms): 168 s on 16 vCPUs (Intel Xeon).", "the phases, bands and saddle relaxed again in PBEsol, in our DFT code, with steps from PET-MAD (96 atoms): 288 s on 8 vCPUs (AMD EPYC).", "PBEsol single points in our DFT code, with a search for lower electronic states (96 atoms): 35 s on 16 vCPUs (AMD EPYC).", "the phases, bands and saddle relaxed again in LDA, in our DFT code, with steps from PET-MAD (96 atoms): 364 s on 8 vCPUs (AMD EPYC).", "LDA single points in our DFT code, with a search for lower electronic states (96 atoms): 28 s on 16 vCPUs (AMD EPYC).", "HSE06 single points in our DFT code, with a search for lower electronic states (96 atoms): 33 s on one H200.", "r²SCAN+rVV10 single points in our DFT code, with a search for lower electronic states and Berry phases (96 atoms): 291 s on 16 vCPUs (AMD EPYC).", "r²SCAN single points in our DFT code, with a search for lower electronic states and Berry phases (96 atoms): 215 s on 16 vCPUs (AMD EPYC).", "PBEsol single points in our DFT code, with a search for lower electronic states and Berry phases (96 atoms): 69 s on 16 vCPUs (AMD EPYC).", "LDA single points in our DFT code, with a search for lower electronic states and Berry phases (96 atoms): 57 s on 16 vCPUs (AMD EPYC)."]}